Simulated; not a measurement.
{"formula": "Pa2GeSbH2", "space_group": "P-3m1", "property": "relaxed structure and formation energy", "method": {"name": "r²SCAN", "program": "dft", "known_error": "On compounds of Pa to Cm in our tests, with or without rVV10, it missed over 50 measured formation enthalpies by 0.07 to 0.08 eV per atom and 147 volumes by 2.2% on average. Its competing phases and elements may have used any of our builds. Put on one zero, their energies agreed within 0.13 meV per atom in nine of ten, but about one magnetic run in fifty ended in another state."}, "notes": ["A learned potential took the relaxation's first steps, and DFT finished it. No distortion of lower symmetry was looked for, except any that an order of spins or orbitals brings, so the crystal may be unstable against one.", "The values with spin–orbit coupling rest on a further run, with no atom moved and the spins started along c. All the others leave it out. With Pa to Cm we haven't tested the coupling's effect on the formation energy against measurement, and it can differ much between functionals and between programs.", "The hull is built from a list of measured and predicted phases of these elements, in the same method. Most of those were relaxed by a learned potential and then loosely by DFT, which in a few left the potential's cell as it was.", "In our tests the cohesive energies of Th to Cm missed by up to 1 eV per atom.", "The formation energy leaves out zero-point energy, which matters with so much hydrogen.", "Our list of phases has no other structure of this formula, so none was compared.", "Few compounds of Pa have been made, so a missing competing phase is likelier than usual.", "A partly filled 5f shell has several states in r²SCAN, and a calculation can end in one that is up to 0.1 eV per atom above the lowest, with another gap and another ranking of the magnetic orders. In our tests, r²SCAN's volumes for metals with moments on uranium, plutonium or americium ran from 6% too small to 15% too large.", "Protactinium has no stable isotope, so this crystal is radioactive.", "Its gap is called direct or indirect in the zone of the magnetic cell, which is twice as large as the crystal's primitive cell and folds its bands. r²SCAN puts the filled 5f levels of protactinium too high and the empty ones too low, so the real gap may be much wider than r²SCAN's.", "r²SCAN can choose the wrong magnetic order, or give one to a crystal that really has none."], "caution": "Some of these results are doubtful; see the notes after them.", "values": {"formation_energy_eV_per_atom": -0.608, "energy_above_hull_meV_per_atom": 0, "cohesive_energy_eV_per_atom": 4.58, "band_gap_eV": 0.05, "gap_is_direct": false, "least_direct_gap_eV": 0.18, "density_g_per_cm3": 10.05, "volume_Å3_per_atom": 18.13, "magnetic_order": "antiferromagnetic", "kind_of_order_is_decided_in_this_method": true, "net_moment_μB_per_formula_unit": 0.0, "formation_energy_with_spin_orbit_eV_per_atom": -0.635, "band_gap_with_spin_orbit_eV": 0.0, "dimensions_of_bonding": 3, "is_polar": false, "nearest_neighbours_Å": {"Pa–H": 2.29, "Pa–Ge": 2.93, "Sb–H": 3.1}, "neighbours": {"Pa": "3 H at 2.29 Å, 3 Ge at 2.93 Å and 3 Sb at 3.15 Å [PaH₃ trigonal plane]", "Ge": "6 Pa at 2.93 Å", "Sb": "6 H at 3.10 Å and 6 Pa at 3.15 Å [SbH₆ octahedron, angles 80 to 100°]", "H": "3 Pa at 2.29 Å and 3 Sb at 3.10 Å [HPa₃ trigonal plane]"}, "shortest_distances_of_other_pairs_Å": {"Pa–Pa": 3.97, "Ge–Ge": 3.97, "Sb–Sb": 3.97, "Ge–Sb": 3.99}, "lowest_mixture_of_other_formulas": [{"formula": "PaGeH", "space_group": "Cmcm", "share_of_atoms": 0.5, "formation_energy_eV_per_atom": -0.51, "structure_is_from": "Alexandria"}, {"formula": "PaSbH", "space_group": "P-6m2", "share_of_atoms": 0.5, "formation_energy_eV_per_atom": -0.664, "structure_is_from": "OQMD"}], "energy_above_that_mixture_meV_per_atom": -21}, "structure": {"cell": {"a": 3.966, "c": 7.986}, "sites": [["Pa", "2d", "1/3", "2/3", 0.2293], ["Ge", "1a", 0, 0, 0], ["Sb", "1b", 0, 0, 0.5], ["H", "2d", "1/3", "2/3", 0.7609]], "relaxed_in": "r²SCAN", "before_relaxation": {"source": "a calculated one from the Alexandria database", "space_group": "P-3m1", "cell": {"a": 3.959, "c": 7.979}, "sites": [["Pa", "2d", "1/3", "2/3", 0.2305], ["Ge", "1a", 0, 0, 0], ["Sb", "1b", 0, 0, 0.5], ["H", "2d", "1/3", "2/3", 0.7601]]}}, "notes_on_the_results": {"notes": ["Through its 3 H, Pa shares edges with 3 Sb, and corners with 6 Pa (Pa–H–Pa 120°) and 3 Sb. Through its 6 H, Sb shares edges with 6 Pa and 6 Sb, and corners with 6 Pa. That count leaves out Ge.", "The formation energy is relative to tetragonal Pa, diamond Ge, rhombohedral Sb and H₂ molecules.", "The moments on protactinium are the spins alone, without the orbital moment, which opposes the spin and is usually as large or larger. The real moments on protactinium, and their order, may be quite different, and in many such metals they vanish.", "With spin–orbit coupling it has no gap, as the valence and conduction bands touch."]}, "run_times": {"relaxation_and_ground_state": ["The learned potential PET-MAD, first guess at the structure, which DFT may not use (6 atoms): 15 s on 4 vCPUs (AMD EPYC).", "r²SCAN single point, 13 runs: from 8 s (6 atoms, 375 k-points, light settings) to 40 s (6 atoms, 1,176 k-points, spin-polarised) on 4 vCPUs (Intel Xeon), summing to 4.0 min.", "r²SCAN single point, 5 runs (12 atoms, spin-polarised): from 12 s (250 k-points, light settings) to 22 s (288 k-points, light settings) on 16 vCPUs (Intel Xeon), summing to 85 s.", "r²SCAN relaxation (6 atoms, 450 k-points, 6 steps): 23 s on 4 vCPUs (Intel Xeon).", "r²SCAN relaxation (6 atoms, 450 k-points, spin-polarised, 5 steps): 14 s on 16 vCPUs (Intel Xeon).", "r²SCAN single point (6 atoms, 375 k-points, spin-polarised, light settings): 2.4 min on 4 vCPUs (Intel Xeon).", "r²SCAN single point with band energies, 4 runs (12 atoms, spin-polarised): from 6 s (225 k-points, bands at 11 k-points) to 47 s (588 k-points, bands at 84 k-points) on 16 vCPUs, summing to 2.2 min.", "r²SCAN+SOC single point with band energies (12 atoms, 225 k-points, bands at 11 k-points): 18 s on 16 vCPUs (AMD EPYC).", "Together these used 95 vCPU-minutes."]}}